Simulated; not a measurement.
{"formula": "Sr2FeO3", "space_group": "Immm", "property": "band gap and magnetic moments under pressure", "method": {"name": "r²SCAN+U (U = 2.5 eV on Fe), from cells of slightly less and more volume with the shape and atoms relaxed, at 0 K", "program": "dft", "known_error": "In our tests of r²SCAN on nine mostly stiff crystals without moments, the gap's dE/d ln V was on average 1.0 eV from the measured one and its dE/dP 7 meV per GPa, though a soft crystal's error per GPa can be many times that, and those tests say nothing of a magnet's slopes."}, "notes": ["The remaining notes are on the crystal's structure and ground state.", "In our tests on oxides, the gap in r²SCAN with a U missed measured ones by 0.5 eV on average, and was about as often too wide as too narrow.", "r²SCAN+U can choose the wrong magnetic order, or give one to a crystal that really has none."], "caution": "The crystal's structure or ground state is in some doubt; see the notes after the results.", "structure": {"cell": {"a": 3.532, "b": 3.942, "c": 12.936}, "sites": [["Sr", "4i", 0, 0, 0.3504], ["Fe", "2a", 0, 0, 0], ["O", "2d", 0.5, 0, 0.5], ["O", "4i", 0, 0, 0.1571]], "relaxed_in": "r²SCAN+U (U = 2.5 eV on Fe)", "starting_structure": "a calculated one from the Materials Project"}, "values": {"gap_slope_with_pressure_meV_per_GPa": -22.5, "gap_slope_with_log_volume_eV": 2.27, "least_direct_gap_slope_with_log_volume_eV": 2.05, "log_moment_slope_with_log_volume": 0.07, "hydrostatic_bulk_modulus_GPa": 101}, "ground_state": {"method": "r²SCAN+U", "program": "dft", "energy_above_hull_meV_per_atom": 6, "band_gap_eV": 1.69, "magnetic_order": "antiferromagnetic"}, "notes_on_the_results": {"notes": ["With 2% less and more volume (steps of 0.02 in ln V), and the shape and atoms relaxed, in the same magnetic order, the pressure changes by +2.11 and −1.93 GPa, which is a bulk modulus of 101 GPa. Each 1% of volume changes a by 0.51%, b by 0.25% and c by 0.24%.", "The r²SCAN+U gap changes by −47 meV when squeezed and by +44 meV when stretched, so dE/d ln V is 2.27 eV and dE/dP is −22.5 meV per GPa.", "The least direct gap changes by −43 meV when squeezed and by +40 meV when stretched, so its dE/d ln V is 2.05 eV and its dE/dP is −20.3 meV per GPa.", "The integral of the spin density's size, which is 0.66 μB per atom, changes by −0.14% when squeezed and by +0.14% when stretched, so d ln m/d ln V is 0.07.", "The remaining notes are on the crystal's structure and ground state.", "The lowest calculated mixture of competing phases rests on the fitted energy of Fe, with which that metal's compounds are usually off by 0.1 eV for each of its atoms, and seldom by over 0.3. Alloys and other metal-rich compounds of Fe are left out in r²SCAN+U, and one of them might lower the mixture."]}, "run_times": {"this_property": ["r²SCAN+U relaxation in a fixed cell, 7 runs (12 atoms, 240 k-points, spin-polarised): from 12 s (1 step) to 21 s (4 steps) on 16 vCPUs (AMD EPYC), summing to 2.0 min.", "r²SCAN+U single point with band energies, 3 runs (12 atoms, 240 k-points, bands at 66 k-points, spin-polarised): 11 to 17 s each on 16 vCPUs (AMD EPYC), summing to 42 s.", "Together these used 43 vCPU-minutes."]}}